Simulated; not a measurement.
{"formula": "C14H26Cu2N4O10", "space_group": "P-1", "property": "effective masses", "method": {"name": "r²SCAN+rVV10 without spin–orbit coupling or phonons, as the bare bands' conductivity masses, averaged over each edge's carriers at 300 K", "program": "The DFT code and BoltzTraP2 26.3.1", "known_error": "We have no test on magnets or on bands as narrow as its electrons' and holes', whose masses depend strongly on the functional, and whose real carriers often hop as small polarons."}, "notes": ["A carrier's mass is the harmonic mean over directions.", "The distance to the next band is the least at one k-point, among the states within 0.1 eV of the edge.", "A density-of-states mass is that of one band with both spins which would hold as many carriers.", "The moments are held in their order, which a real crystal may have lost at 300 K. Another order, even of nearly the same energy, can halve or double a heavy mass.", "Values are capped at 50 mₑ. A heavier mass is only rough, and the interpolation's noise can make it far too light.", "Coordinates of k are in the reciprocal axes of the conventional cell.", "The remaining notes are on the crystal's structure and ground state.", "r²SCAN binds monovalent Cu in oxides too weakly against divalent Cu and the metal, by about 0.1 eV for each Cu atom in our test against measurement. So it makes Cu₂O unstable against CuO and Cu, though the real one is stable.", "Without a U, the gap in r²SCAN+rVV10 of a compound with moments on an open d shell can be several times too narrow.", "r²SCAN+rVV10 can choose the wrong magnetic order, or give one to a crystal that really has none."], "caution": "Some of these results are doubtful; see the notes after them.", "structure": {"cell": {"a": 7.357, "b": 8.605, "c": 8.788, "alpha": 100.45, "beta": 93.25, "gamma": 114.87}, "sites": [["N", "2i", 0.1063, 0.8751, 0.1259], ["N", "2i", 0.3428, 0.5329, 0.1707], ["H", "2i", 0.0169, 0.2286, 0.8539], ["H", "2i", 0.104, 0.2881, 0.5859], ["H", "2i", 0.1744, 0.8242, 0.0464], ["H", "2i", 0.1706, 0.0173, 0.3598], ["H", "2i", 0.2249, 0.4121, 0.166], ["H", "2i", 0.282, 0.6093, 0.1353], ["H", "2i", 0.3099, 0.8941, 0.32], ["H", "2i", 0.3004, 0.1202, 0.853], ["H", "2i", 0.3452, 0.6354, 0.4108], ["H", "2i", 0.3743, 0.0883, 0.25], ["H", "2i", 0.4581, 0.1877, 0.0091], ["H", "2i", 0.4216, 0.2652, 0.661], ["H", "2i", 0.4956, 0.5206, 0.373], ["Cu", "1a", 0, 0, 0], ["Cu", "1e", 0.5, 0.5, 0], ["C", "2i", 0.0464, 0.6614, 0.6021], ["C", "2i", 0.056, 0.3799, 0.5482], ["C", "2i", 0.0787, 0.8311, 0.7091], ["C", "2i", 0.1043, 0.5403, 0.6509], ["C", "2i", 0.2321, 0.586, 0.8064], ["C", "2i", 0.2484, 0.974, 0.2723], ["C", "2i", 0.4461, 0.6112, 0.3333], ["O", "2i", 0.0346, 0.1885, 0.1842], ["O", "2i", 0.1981, 0.9727, 0.6819], ["O", "2i", 0.26, 0.4617, 0.8461], ["O", "2i", 0.3072, 0.7419, 0.884], ["O", "2i", 0.3351, 0.1897, 0.9622]], "relaxed_in": "r²SCAN+rVV10", "starting_structure": "a measured one from the Crystallography Open Database"}, "values": {"electron_mass_mₑ": 10, "electron_masses_by_direction_mₑ": {"at 17° from c": 5.0, "at 14° from a": 11, "normal to the ac plane": "over 50"}, "electron_density_of_states_mass_mₑ": 5.7, "effective_density_of_conduction_states_at_300_K_per_cm3": 3.4e+20, "conduction_bottom_at": "zone-boundary point k = (0.5, 0, 0)", "distance_to_the_next_conduction_band_of_its_spin_eV": 0.16, "distance_to_the_conduction_bottom_of_the_other_spin_eV": 0.63, "hole_mass_mₑ": 3.8, "hole_masses_by_direction_mₑ": {"along [110]": 1.3, "at 15° from the normal to the ab plane": "over 50", "at 18° from [1−10]": "over 50"}, "hole_density_of_states_mass_mₑ": 5.5, "effective_density_of_valence_states_at_300_K_per_cm3": 3.2e+20, "valence_top_at": "Γ", "distance_to_the_next_valence_band_of_its_spin_eV": 0.43, "distance_to_the_valence_top_of_the_other_spin_eV": 0.19}, "ground_state": {"method": "r²SCAN+rVV10", "program": "dft", "energy_above_hull_meV_per_atom": 142, "magnetic_order": "ferromagnetic", "kind_of_order_is_decided_in_this_method": false}, "notes_on_the_results": {"notes": ["The conduction band comes within 0.02 eV of its bottom at the zone-boundary point k = (0.5, −0.5, 0) too.", "Electrons, whose edge lies at the zone-boundary point k = (0.5, 0, 0): 5.02 mₑ at 17° from c, 11.4 at 14° from a and 650 normal to the ac plane, with a harmonic mean of 10.4. Their band comes within 0.02 eV of that edge at the zone-boundary point k = (0.5, −0.5, 0), where the gap counts as direct. Their density-of-states mass, that of one band with both spins which would hold as many carriers as all their valleys do, is 5.70 mₑ. At the edge's own wavevector, the next band of its spin lies 0.40 eV higher. Among the states within 0.1 eV of the edge, that vertical distance falls to about 0.16 eV. The other spin's edge lies about 0.63 eV higher.", "The valence band comes within 0.02 eV of its top at the zone-boundary point k = (0.5, −0.5, 0) too.", "Holes, whose edge lies at Γ: 1.29 mₑ along [110], 57 at 15° from the normal to the ab plane and 290 at 18° from [1−10], with a harmonic mean of 3.77. Their band comes within 0.02 eV of that edge at the zone-boundary point k = (0.5, −0.5, 0), where the gap counts as direct. Their density-of-states mass, that of one band with both spins which would hold as many carriers as all their valleys do, is 5.49 mₑ. At the edge's own wavevector, the next band of its spin lies 0.62 eV lower. Among the states within 0.1 eV of the edge, that vertical distance falls to about 0.43 eV. The other spin's edge lies about 0.19 eV lower.", "HSE06 puts the valence top at zone-boundary point k = (0.5, −0.5, 0.5), so the holes' masses may differ from these.", "The gap of these bands, 1.28 eV, is well under HSE06's, 3.43, but HSE06 can overstate the gaps of such compounds, so either may be the nearer.", "The remaining notes are on the crystal's structure and ground state.", "The magnetic order is undecided, since the lowest states are too close to rank with confidence."]}, "run_times": {"this_property": ["r²SCAN+rVV10 single point with band energies, 6 runs (56 atoms, 96 k-points, spin-polarised): from 49 s (bands at 2 k-points) to 1.9 min (bands at 295 k-points) on 16 vCPUs (AMD EPYC), summing to 9.5 min.", "BoltzTraP2, band interpolation and Boltzmann transport (56 atoms, 5 bands, 564 irreducible k-points): 8 s on 4 vCPUs (AMD EPYC).", "Together these used 2.5 vCPU-hours."]}}